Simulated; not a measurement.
{"material": "amorphous B₀.₈Si₀.₂O₁.₆ on SiGe", "family": "amorphous insulators on silicon, germanium and other cubic channels", "design": {"channel": "SiGe", "host": "B", "guest": "Si", "share": 0.2, "nitrogen": 0}, "what": "band alignment of amorphous B₀.₈Si₀.₂O₁.₆ and SiGe(001), as the mean of 10 stacks", "method": "A stack is periodic, with two abrupt interfaces on SiGe(001), and has no native oxide, interlayer, hydrogen or fixed charge. The insulator has just enough extra anions to take the electrons of the faces' cut bonds. The channel is an unstrained, ordered cell of eight atoms, and not a random alloy. The insulator was melted and quenched between the faces by the learned potential PET-MAD, with every mass set to 25 u, under restraints that keep the channel whole, its back bonds free of anions, the anions apart and the film unpolarised. Then r²SCAN relaxed it for up to about eight steps at one k-point, with the channel's inner planes held, and lined up the two sides by the potentials at their atoms. The insulator's edges are medians over 6 cells of the glass alone, which PET-MAD quenched and r²SCAN relaxed. They are from PBE0 with 1/ε∞ of exact exchange, in one snapshot of PET-MAD's zero-point and 300 K vibrations. The channel's edges are HSE06's at r²SCAN's lattice, with the valence edge raised as spin–orbit coupling raises r²SCAN's. The code is our DFT code, but for the channel's lattice and spin–orbit shift and the glass's ε∞, which are VASP's. The optical permittivity is from r²SCAN in VASP.", "check_against_measurements": {"summary": "This method failed its check, against internal photoemission from one group on 12 channels and photoemission from seven groups on silicon. Between channels, a change in the insulator's conduction edge over the channel's valence edge was 0.68 eV off (root mean square), where 0.5 was allowed and predicting no change gives 0.70. A change of insulator was 0.69 eV off for electrons, against 0.64, and 0.87 for holes, against 0.92. Without silica, both were about twice as far off as predicting no change. Against internal photoemission, the conduction edges of insulators other than silica lay 0.5 eV too low on silicon, on average, and 0.5 eV too high on germanium. Barriers for holes were 0.7 eV too high on average, and Al₂O₃'s and HfO₂'s on silicon 0.9 to 2.3 eV too high. Nine of the alloy channels weren't compared, SiGe among them. The channel's gap, which the barrier for electrons subtracts, is unchecked, as are the density, the permittivity and the bonds.", "properties": {}}, "caveats": ["The potential feels no long-range field, and it sets where the ions near the interface end up, and so the interface's dipole. Melting eight pairs again in r²SCAN moved their mean barriers by up to 0.7 eV, and the standard errors leave that out.", "A stack has a gap if r²SCAN gives it over 0.3 eV at its one k-point. The others are averaged in, and the mean is unsound if they are the majority.", "By our own rule, a cell is partly crystallised if its cations' strongest Bragg peak is over half a perfect crystal's. Glassy ones have 0.15 to 0.4 of it, and some lie between.", "The hybrid's gaps of these glasses can miss those of real films by about 2 eV either way. Silica's is 9.9 eV against a measured 8.9 (Afanas'ev and Stesmans, 2000)."], "percent_of_stacks_with_a_gap": 70.0, "channel_gap_ev": 0.881, "values": {"electron_barrier_ev": 3.948, "hole_barrier_ev": 5.555, "insulator_gap_ev": 10.384, "density_g_cm3": 1.681, "optical_permittivity": 1.969}, "standard_errors_of_sampling": {"electron_barrier_ev": 0.234, "hole_barrier_ev": 0.279, "insulator_gap_ev": 0.21, "density_g_cm3": 0.036, "optical_permittivity": 0.025}, "standard_deviation_between_stacks_ev": 0.717, "with_the_glass_edges_from": {"r2scan": {"electron_barrier_ev": 2.9, "hole_barrier_ev": 2.754}, "hse06": {"electron_barrier_ev": 3.02, "hole_barrier_ev": 3.647}, "dielectric_dependent_pbe0_at_rest": {"electron_barrier_ev": 4.127, "hole_barrier_ev": 5.827}}, "partly_crystallised_but_counted_with_the_rest": {"stacks": "0 of 10", "cells_of_the_glass": "0 of 6"}, "definitions": "The barrier for holes is the channel's valence edge less the insulator's, and that for electrons is the insulator's conduction edge less the channel's. By our own rule, the glass's valence edge passes over one filled level for every 20 anions, which in oxides usually puts it 0.2 to 0.7 eV under the highest, and with nitrogen can put it further. Its conduction edge passes over up to as many empty levels that are spread over fewer than ten atoms.", "run_times": ["r²SCAN and HSE06 on the channel's crystal in our DFT code (8 atoms): 40 s on 16 vCPUs (AMD EPYC).", "melt, quench and vibrations of the glass with PET-MAD, 6 runs (130 atoms): 3,027 to 3,882 s each on 4 vCPUs (AMD EPYC).", "r²SCAN relaxation of the glass in our DFT code, 6 runs (130 atoms): 197 to 810 s each on 16 vCPUs (AMD EPYC, Intel Xeon).", "levels of the glass in our DFT code, once with HSE06 and twice with dielectric-dependent PBE0, 6 runs (130 atoms): 247 to 446 s each on 16 vCPUs (AMD EPYC).", "melt and quench of the insulator on the channel with PET-MAD, 10 runs (247 atoms): 593 to 1,406 s each on 16 vCPUs (AMD EPYC, Intel Xeon).", "r²SCAN relaxation of the stack in our DFT code, 10 runs (247 atoms): 156 to 352 s each on 16 vCPUs (AMD EPYC, Intel Xeon)."]}